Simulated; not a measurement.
{"material": "amorphous SiO₂/largely crystalline HfO₂ with an oxide layer of 75% Zr and 25% Sr", "family": "dipole layers between amorphous silica and largely crystalline hafnia", "design": {"dopant": "Sr", "codopant": "Zr", "share": 75}, "added_cations_1e14_per_cm2": {"Sr": 1.81, "Zr": 5.44}, "method": "Learned potentials made this structure. NEP89 quenched the two films, and PET-MAD relaxed them, and then, with every mass set to 25 u, melted the middle of the stack at 5000 K, held it at 3200 K for 4.5 ps, cooled it to 1400 K in 9 ps and then to 100 K, and relaxed it. r²SCAN at 500 eV (PAW, Γ point, dipole correction) then relaxed it for up to 12 steps, towards 0.12 eV/Å. Atoms tagged 0 stayed where the potentials put them, and those tagged 2 moved as one body. The undoped stacks' and crystalline oxides' values were calculated beforehand in the DFT code, with the same PAW files. A threshold shift is the vacuum step of a blank, which is the same stack with a layer of HfO₂, less this stack's.", "check_against_measurements": "This method missed its check: for six elements, differences between mean shifts were 0.32 V off, where 0.25 was allowed and predicting no change gives 0.44. That supports a large change's direction, and not its size. The other quantities are unchecked. Measured with Sr alone, in other stacks: the most negative of five caps of unknown dose (Kirsch et al., Applied Physics Letters, 2008), whose shifts were 0.25 to 0.6 V in size (Sivasubramani et al., VLSI Symposium 2007). No measured shift was compared for Zr.", "limits": "There is no silicon channel, gate metal or fixed charge, and the layer was put at the interface by hand. The potentials have no explicit long-range electrostatics. PET-MAD's energies favour large dipoles more than r²SCAN's do, so it probably exaggerates differences between layers. The slab's free faces can set its gap. The melt's height is fixed by an assumed volume for each oxide, which the added thickness mostly repeats.", "note": "This is one small glass. Its step scatters from glass to glass by 0.6 to 1.2 V, depending on the layer, so only the mean of many is a prediction. A state's shares are as the DFT code divides it among the atoms, and another division would give other shares.", "zero_of_the_shifts": "The blank only adds HfO₂ to HfO₂, which should shift nothing, yet its vacuum step lies 0.26 ± 0.05 V from that of the stack with no layer, for an unknown cause. So the zero of these shifts is unsure by about that much, and those from the blank were mostly more negative than the measured ones.", "threshold_shift_of_all_cells_V": {"mean": -0.429, "standard_error": 0.064, "cells": 127, "mean_from_the_stack_with_no_layer": -0.161}, "r2SCAN": {"vacuum_step_hafnia_less_silica_eV": -0.211, "slab_gap_eV": 4.1, "highest_filled_state_shares": {"Si": 0.0, "O": 0.95, "Hf": 0.05, "Zr": 0.0, "Sr": 0.0}, "lowest_empty_state_shares": {"Si": 0.13, "O": 0.63, "Hf": 0.13, "Zr": 0.1, "Sr": 0.01}, "threshold_shift_V": -1.567, "largest_force_left_eV_per_angstrom": 0.108, "dopants": {"Sr": {"effective_coordination_number": 7.15, "oxygen_bond_angstrom": 2.705, "share_of_its_oxygens_on_Si": 0.2, "share_of_its_oxygens_on_Hf": 0.67}, "Zr": {"effective_coordination_number": 5.53, "oxygen_bond_angstrom": 2.097, "share_of_its_oxygens_on_Si": 0.13, "share_of_its_oxygens_on_Hf": 0.84}}, "Si_O_Si_bridges": 47, "oxygens_on_one_Si": 3, "O_O_bonds": 0}, "structure_from_the_learned_potentials": {"cell_angstrom": [10.5, 10.5, 29.0], "elements": "Si O O Si O O O O O O O O O O Si O O O O Si O Si O Si O O O Si O O Si O Si Si O O O O O Si O O Si Si Si Si Si O O O O O O Si Si O O O Si Si Si Si O O O O O O Si Si O O O O O Hf O O Hf Hf O O O Hf Hf O Hf O Hf O O Hf O O O O O O O O O O Hf Hf O Hf O Hf Hf Hf O O Hf O O O O O O O O Hf O O O O O O Hf O O Hf O Hf Hf O Hf O Hf Hf Hf O O O O O Zr Zr Zr O O O O Zr Sr Sr O Zr O O O O O O O Zr", "tags": "0110000011001011011111110101001001100110111010111110011011000011000001101222211212122212221112222212212111211111211122111211212112221111222121221111111111111111111111", "positions_angstrom": [[5.218, 5.362, 7.936], [1.217, 6.084, 11.523], [8.137, 3.743, 9.335], [4.324, 3.213, 6.047], [1.137, 1.319, 5.862], [6.629, 0.207, 6.065], [0.399, 10.289, 8.017], [4.559, 6.758, 7.377], [2.558, 4.54, 9.783], [7.695, 2.421, 16.414], [2.836, 3.386, 5.405], [2.194, 7.564, 6.593], [0.833, 8.088, 9.84], [7.838, 1.337, 8.182], [1.589, 3.351, 9.235], [9.468, 6.104, 10.001], [4.456, 1.588, 6.176], [9.108, 9.331, 9.79], [6.499, 6.578, 11.373], [9.09, 1.548, 12.48], [5.352, 5.325, 9.496], [4.496, 9.728, 9.428], [3.924, 0.038, 10.73], [6.165, 2.565, 11.801], [0.028, 6.51, 5.444], [9.5, 10.322, 12.468], [10.154, 7.907, 7.598], [0.109, 6.964, 10.777], [5.563, 3.87, 5.171], [4.366, 4.037, 7.469], [1.524, 2.321, 11.869], [4.326, 9.26, 6.224], [7.028, 4.199, 5.872], [9.355, 4.775, 9.031], [9.823, 7.931, 11.898], [3.38, 8.829, 8.589], [7.637, 2.713, 6.081], [5.477, 8.655, 10.171], [7.609, 2.504, 12.619], [1.472, 2.885, 6.141], [3.87, 5.815, 11.611], [7.365, 9.037, 11.847], [6.031, 8.117, 11.62], [0.607, 7.782, 6.274], [2.477, 5.076, 11.32], [0.201, 0.11, 6.395], [8.875, 9.235, 11.391], [5.779, 4.105, 11.791], [0.011, 2.381, 12.406], [5.98, 3.795, 14.543], [4.09, 10.134, 13.615], [1.792, 2.91, 7.733], [9.182, 0.542, 6.084], [5.379, 5.464, 11.081], [7.875, 2.125, 9.603], [9.522, 5.233, 7.494], [6.394, 2.043, 10.286], [1.709, 2.125, 10.268], [10.381, 8.952, 8.83], [7.81, 1.194, 6.58], [5.103, 0.162, 6.617], [3.623, 8.076, 7.163], [0.112, 3.898, 9.46], [8.839, 1.457, 10.743], [5.194, 0.178, 8.225], [0.514, 9.245, 5.56], [6.644, 5.122, 7.168], [0.252, 3.848, 5.668], [9.777, 5.136, 5.907], [3.852, 0.517, 12.313], [2.185, 3.79, 12.307], [8.309, 4.967, 5.185], [1.762, 9.465, 18.192], [5.438, 8.46, 22.005], [5.44, 5.741, 21.82], [1.942, 6.996, 23.402], [1.941, 5.742, 21.82], [3.692, 4.623, 20.122], [0.027, 3.265, 18.502], [5.436, 1.74, 23.394], [7.307, 10.107, 15.951], [3.687, 0.447, 23.758], [5.319, 10.116, 17.9], [7.188, 9.578, 22.29], [0.189, 4.333, 22.308], [1.936, 3.215, 22.012], [6.778, 8.684, 17.271], [7.185, 2.888, 23.828], [8.935, 1.74, 23.396], [8.938, 3.219, 22.015], [0.125, 9.765, 20.167], [5.18, 5.095, 15.862], [8.549, 2.416, 19.006], [7.188, 8.142, 23.824], [1.932, 0.492, 21.807], [8.942, 5.747, 21.826], [8.935, 0.493, 21.807], [1.94, 8.462, 22.004], [0.418, 7.169, 19.794], [0.186, 2.887, 23.829], [5.437, 0.49, 21.806], [5.33, 4.919, 17.985], [3.688, 4.33, 22.3], [2.014, 0.498, 19.68], [3.653, 1.816, 20.055], [5.294, 6.015, 19.689], [3.69, 8.144, 23.823], [3.799, 8.67, 18.061], [7.301, 3.849, 18.198], [0.028, 8.706, 13.955], [7.196, 10.302, 20.077], [5.313, 7.75, 16.275], [5.439, 6.994, 23.403], [2.338, 1.095, 12.477], [9.219, 10.174, 17.958], [5.732, 2.35, 18.554], [7.185, 0.446, 23.763], [3.692, 5.699, 23.775], [9.648, 4.578, 14.993], [9.212, 4.642, 17.87], [9.367, 7.441, 14.739], [3.689, 9.579, 22.286], [6.932, 4.749, 19.974], [0.33, 4.368, 20.197], [7.189, 5.699, 23.78], [7.289, 5.128, 16.291], [8.939, 8.465, 22.012], [3.252, 9.391, 16.137], [9.066, 0.625, 19.747], [5.439, 3.214, 22.009], [0.196, 5.7, 23.784], [1.935, 1.74, 23.395], [0.484, 6.929, 17.079], [5.36, 0.667, 19.663], [8.94, 0.758, 16.148], [0.413, 1.709, 19.722], [0.19, 9.581, 22.288], [0.184, 0.446, 23.764], [8.941, 6.997, 23.409], [10.424, 8.374, 18.375], [7.188, 4.333, 22.306], [5.787, 7.776, 18.916], [3.686, 2.888, 23.824], [0.193, 8.143, 23.822], [0.116, 1.915, 16.836], [4.997, 1.705, 12.504], [7.961, 3.506, 14.766], [3.764, 3.24, 18.474], [1.731, 5.747, 19.663], [4.029, 3.536, 16.401], [1.862, 8.147, 13.933], [3.751, 9.709, 19.981], [3.353, 6.896, 18.892], [1.764, 0.523, 16.297], [1.845, 4.045, 15.242], [5.036, 1.33, 15.465], [2.657, 1.449, 17.896], [9.284, 6.146, 16.329], [1.841, 4.225, 18.078], [5.11, 8.0, 12.909], [8.976, 1.594, 14.223], [0.042, 10.07, 15.403], [8.487, 7.646, 17.612], [2.542, 1.707, 15.102], [3.732, 6.082, 14.911], [3.831, 8.149, 14.509]]}, "structure_after_r2SCAN": {"cell_angstrom": [10.5, 10.5, 29.0], "elements": "Si O O Si O O O O O O O O O O Si O O O O Si O Si O Si O O O Si O O Si O Si Si O O O O O Si O O Si Si Si Si Si O O O O O O Si Si O O O Si Si Si Si O O O O O O Si Si O O O O O Hf O O Hf Hf O O O Hf Hf O Hf O Hf O O Hf O O O O O O O O O O Hf Hf O Hf O Hf Hf Hf O O Hf O O O O O O O O Hf O O O O O O Hf O O Hf O Hf Hf O Hf O Hf Hf Hf O O O O O Zr Zr Zr O O O O Zr Sr Sr O Zr O O O O O O O Zr", "tags": "0110000011001011011111110101001001100110111010111110011011000011000001101222211212122212221112222212212111211111211122111211212112221111222121221111111111111111111111", "positions_angstrom": [[5.218, 5.362, 7.936], [1.199, 6.113, 11.539], [8.119, 3.779, 9.305], [4.324, 3.213, 6.047], [1.137, 1.319, 5.862], [6.629, 0.207, 6.065], [0.399, 10.289, 8.017], [4.559, 6.758, 7.377], [2.51, 4.663, 9.714], [7.761, 2.592, 16.236], [2.836, 3.386, 5.405], [2.194, 7.564, 6.593], [0.841, 8.102, 9.832], [7.838, 1.337, 8.182], [1.604, 3.404, 9.216], [9.488, 6.107, 9.989], [4.456, 1.588, 6.176], [9.09, 9.338, 9.744], [6.54, 6.599, 11.373], [9.143, 1.646, 12.368], [5.381, 5.371, 9.482], [4.523, 9.713, 9.408], [4.005, 0.019, 10.722], [6.189, 2.646, 11.75], [0.028, 6.51, 5.444], [9.531, 10.391, 12.38], [10.154, 7.907, 7.598], [0.103, 6.99, 10.775], [5.563, 3.87, 5.171], [4.366, 4.037, 7.469], [1.622, 2.364, 11.817], [4.326, 9.26, 6.224], [7.028, 4.199, 5.872], [9.367, 4.778, 9.031], [9.805, 7.977, 11.849], [3.38, 8.829, 8.589], [7.637, 2.713, 6.081], [5.542, 8.627, 10.068], [7.68, 2.679, 12.466], [1.472, 2.885, 6.141], [3.857, 5.94, 11.532], [7.368, 9.105, 11.798], [6.066, 8.152, 11.549], [0.607, 7.782, 6.274], [2.485, 5.155, 11.272], [0.201, 0.11, 6.395], [8.876, 9.288, 11.347], [5.67, 4.142, 11.731], [0.09, 2.432, 12.275], [6.041, 3.926, 14.357], [4.182, 10.207, 13.589], [1.792, 2.91, 7.733], [9.182, 0.542, 6.084], [5.371, 5.537, 11.062], [7.865, 2.166, 9.569], [9.522, 5.233, 7.494], [6.387, 2.09, 10.242], [1.851, 2.185, 10.222], [10.381, 8.952, 8.83], [7.81, 1.194, 6.58], [5.103, 0.162, 6.617], [3.623, 8.076, 7.163], [0.095, 3.853, 9.452], [8.86, 1.492, 10.667], [5.194, 0.178, 8.225], [0.514, 9.245, 5.56], [6.644, 5.122, 7.168], [0.252, 3.848, 5.668], [9.777, 5.136, 5.907], [3.929, 0.556, 12.279], [2.273, 3.84, 12.24], [8.309, 4.967, 5.185], [1.78, 9.654, 18.004], [5.482, 8.667, 21.779], [5.483, 5.948, 21.594], [1.985, 7.202, 23.176], [1.984, 5.948, 21.594], [3.739, 4.811, 19.897], [0.081, 3.443, 18.295], [5.48, 1.947, 23.168], [7.348, 10.278, 15.75], [3.73, 0.654, 23.532], [5.362, 10.292, 17.672], [7.231, 9.784, 22.065], [0.232, 4.539, 22.082], [1.979, 3.422, 21.786], [6.814, 8.841, 17.064], [7.228, 3.094, 23.602], [8.978, 1.947, 23.17], [8.981, 3.425, 21.789], [0.16, 9.96, 19.95], [5.236, 5.222, 15.658], [8.598, 2.596, 18.803], [7.23, 8.348, 23.598], [1.975, 0.698, 21.581], [8.985, 5.953, 21.6], [8.978, 0.7, 21.581], [1.983, 8.669, 21.778], [0.492, 7.378, 19.609], [0.229, 3.093, 23.603], [5.48, 0.696, 21.58], [5.39, 5.091, 17.771], [3.731, 4.537, 22.074], [2.043, 0.69, 19.472], [3.706, 2.006, 19.841], [5.34, 6.189, 19.475], [3.733, 8.35, 23.597], [3.829, 8.852, 17.902], [7.352, 4.021, 18.007], [0.068, 8.844, 13.834], [7.235, 10.482, 19.852], [5.386, 7.889, 16.039], [5.482, 7.2, 23.177], [2.407, 1.116, 12.403], [9.246, 10.346, 17.764], [5.791, 2.518, 18.344], [7.228, 0.652, 23.537], [3.735, 5.905, 23.549], [9.73, 4.733, 14.821], [9.252, 4.813, 17.68], [9.366, 7.605, 14.586], [3.732, 9.785, 22.061], [6.98, 4.93, 19.763], [0.386, 4.568, 19.961], [7.232, 5.905, 23.555], [7.353, 5.294, 16.064], [8.982, 8.671, 21.787], [3.26, 9.506, 15.992], [9.107, 0.814, 19.545], [5.482, 3.421, 21.783], [0.24, 5.906, 23.558], [1.978, 1.947, 23.169], [0.539, 7.093, 16.906], [5.412, 0.844, 19.444], [8.986, 0.918, 15.994], [0.455, 1.9, 19.513], [0.233, 9.787, 22.063], [0.227, 0.652, 23.538], [8.984, 7.204, 23.183], [10.458, 8.549, 18.187], [7.231, 4.539, 22.08], [5.812, 7.962, 18.705], [3.729, 3.094, 23.598], [0.236, 8.35, 23.596], [0.172, 2.082, 16.634], [5.076, 1.734, 12.471], [8.025, 3.686, 14.598], [3.814, 3.412, 18.28], [1.774, 5.938, 19.433], [4.102, 3.662, 16.214], [1.885, 8.258, 13.786], [3.791, 9.905, 19.766], [3.407, 7.06, 18.662], [1.807, 0.671, 16.114], [1.908, 4.187, 15.124], [5.124, 1.438, 15.363], [2.697, 1.627, 17.694], [9.341, 6.3, 16.155], [1.895, 4.394, 17.846], [5.085, 8.07, 12.781], [9.011, 1.721, 14.069], [0.084, 10.218, 15.257], [8.529, 7.816, 17.416], [2.609, 1.839, 14.918], [3.736, 6.168, 14.764], [3.85, 8.242, 14.41]]}, "run_times": ["melt and quench of 2 cells with the learned potential PET-MAD, 64 runs (166 atoms): 2,000 to 5,212 s each on 4 vCPUs (AMD EPYC, Intel Xeon).", "r²SCAN relaxation, 128 runs (166 atoms): 101 to 847 s each on 16 vCPUs (AMD EPYC, Intel Xeon).", "HSE06 single point, 4 runs (166 atoms): 490 to 643 s each on 16 vCPUs (AMD EPYC)."]}